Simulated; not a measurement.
{"formula": "Sr2Ti2As2OF2", "space_group": "I4/mmm", "property": "band gap and magnetic moments under pressure", "method": {"name": "r²SCAN, from cells of slightly less and more volume with the shape and atoms relaxed, at 0 K", "program": "dft", "known_error": "In our tests of r²SCAN on nine mostly stiff crystals without moments, the gap's dE/d ln V was on average 1.0 eV from the measured one and its dE/dP 7 meV per GPa, though a soft crystal's error per GPa can be many times that, and those tests say nothing of a magnet's slopes."}, "notes": ["The remaining notes are on the crystal's structure and ground state.", "r²SCAN can choose the wrong magnetic order, or give one to a crystal that really has none."], "caution": "Some of these results are doubtful; see the notes after them.", "structure": {"cell": {"a": 4.048, "c": 19.511}, "sites": [["Sr", "4e", 0, 0, 0.1774], ["Ti", "4c", 0, 0.5, 0], ["As", "4e", 0, 0, 0.4081], ["O", "2a", 0, 0, 0], ["F", "4d", 0, 0.5, 0.25]], "relaxed_in": "r²SCAN", "starting_structure": "a calculated one from the Materials Project"}, "values": {"gap_slope_with_pressure_meV_per_GPa": -4.4, "gap_slope_with_log_volume_eV": 0.34, "least_direct_gap_slope_with_log_volume_eV": 0.23, "log_moment_slope_with_log_volume": 1.03, "hydrostatic_bulk_modulus_GPa": 75.8}, "ground_state": {"method": "r²SCAN", "program": "dft", "energy_above_hull_meV_per_atom": 0, "band_gap_eV": 0.25, "magnetic_order": "antiferromagnetic"}, "notes_on_the_results": {"notes": ["With 1% less and more volume (steps of 0.01 in ln V), and the shape and atoms relaxed, in the same magnetic order, the pressure changes by +0.77 and −0.74 GPa, which is a bulk modulus of 75.8 GPa. Each 1% of volume changes a by 0.20% and c by 0.60%.", "The r²SCAN gap changes by −3 meV when squeezed and by +3 meV when stretched, so dE/d ln V is 0.34 eV and dE/dP is −4.4 meV per GPa.", "The least direct gap changes by −2 meV when squeezed and by +2 meV when stretched, so its dE/d ln V is 0.23 eV and its dE/dP is −3.1 meV per GPa.", "The integral of the spin density's size, which is 0.18 μB per atom, changes by −1.03% when squeezed and by +1.03% when stretched, so d ln m/d ln V is 1.03.", "A slope of under 1 eV in the volume is within the method's error, so even its sign is unsure.", "The remaining notes are on the crystal's structure and ground state.", "In its magnetic order, a distortion shifts atoms by up to 0.03 Å, which is averaged out in the structure that is given.", "Without a U, the gap in r²SCAN of a compound with moments on an open d shell can be several times too narrow."]}, "run_times": {"this_property": ["r²SCAN relaxation in a fixed cell, 7 runs (36 atoms, 75 k-points, spin-polarised): from 37 s (1 step) to 91 s (4 steps) on 16 vCPUs (AMD EPYC), summing to 7.8 min.", "r²SCAN single point with band energies, 3 runs (36 atoms, 75 k-points, spin-polarised): from 1.7 min (bands at 109 k-points) to 2.6 min (bands at 81 k-points) on 16 vCPUs (AMD EPYC), summing to 6.2 min.", "Together these used 3.7 vCPU-hours."]}}